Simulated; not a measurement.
{"formula": "RbC3O3N7", "space_group": "Pca2_1", "property": "Bader charges", "method": {"name": "r²SCAN, with Bader's analysis of the density", "program": "our DFT code", "known_error": "In our tests on over 100 crystals, our DFT code's and VASP's mean charges of an element differed by 0.01 e in the median, and by about 0.3 e at most, in perchlorates, where our DFT code's match a calculation with all the electrons."}, "notes": ["Sites are numbered by element in the order of the structure's list, and are given only where an element's atoms differ by 0.05 e or more.", "A Bader charge is not an oxidation state: in a salt it's usually smaller, and in an alloy it also counts how the atoms share the space.", "Our own script averages the atoms' charges, and gives any maximum of the density on a bond between two like atoms of a non-metal or metalloid to those atoms.", "The remaining notes are on the crystal's structure and ground state.", "The gap in r²SCAN is typically 20 to 30% too narrow, by our tests."], "structure": {"cell": {"a": 10.281, "b": 10.024, "c": 7.4}, "sites": [["Rb", "4a", 0.088, 0.1255, 0], ["C", "4a", 0.0268, 0.6152, 0], ["C", "4a", 0.1501, 0.6345, 0.9158], ["C", "4a", 0.2082, 0.7505, 0.8322], ["O", "4a", 0.1165, 0.2366, 0.3785], ["O", "4a", 0.1342, 0.4397, 0.0336], ["O", "4a", 0.1383, 0.2896, 0.6609], ["N", "4a", 0.0191, 0.4976, 0.0724], ["N", "4a", 0.0839, 0.2964, 0.5148], ["N", "4a", 0.1428, 0.8563, 0.7688], ["N", "4a", 0.1494, 0.8843, 0.2372], ["N", "4a", 0.1629, 0.7655, 0.3142], ["N", "4a", 0.2154, 0.5235, 0.9396], ["N", "4a", 0.2348, 0.9386, 0.7098]], "relaxed_in": "r²SCAN", "starting_structure": "a measured one from the Crystallography Open Database"}, "values": {"mean_charges_e": {"Rb": 0.91, "C": 0.89, "O": -0.41, "N": -0.33}, "charges_of_unlike_sites_e": {"C1": 0.97, "C2": 0.65, "C3": 1.06, "O1": -0.46, "O2": -0.33, "O3": -0.45, "N1": -0.47, "N2": 0.4, "N3": -0.71, "N4": -0.2, "N5": -0.7, "N6": -0.49, "N7": -0.18}, "mean_basin_volumes_Å3": {"Rb": 26.9, "C": 7.2, "O": 14.9, "N": 13.7}}, "ground_state": {"method": "r²SCAN", "program": "our DFT code", "energy_above_hull_meV_per_atom": 703, "magnetic_order": "none"}, "run_times": {"this_property": ["Our DFT code, r²SCAN single point with Bader charges (56 atoms, 54 k-points): 57 s on 16 vCPUs (AMD EPYC)."]}}